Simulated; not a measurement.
{"formula": "Zr4Ta3", "space_group": "P6/mmm", "property": "orbital make-up of the electronic states", "method": {"name": "r²SCAN, with Löwdin's projections of the states", "program": "our DFT code", "known_error": "In our tests on 61 crystals, our DFT code and VASP agreed within 0.05 eV on a centre and 1 point on a share nine times in ten, but another choice of orbitals often changes a share by 10 to 60% of itself, and typically moves a centre by 0.1 eV, or by 0.3 for an early metal's d and 0.7 for a metal's p."}, "notes": ["Our DFT code projects the states on free atoms' orbitals, made orthogonal by Löwdin's method, and our own script averages over energy, so counts and shares are approximate.", "A shell's centre is the mean energy of the middle 80% of its filled states, over all its element's atoms, and its marks are the means around their 10% and 90% points. Its count includes its share of the bonds, so a formally empty shell has one too.", "Energies are from the Fermi level, and states are counted down to −17 eV. A shell may have gaps between its marks, so its centre is a mean and needn't be a level. Weight in a distant band can pull a mark far out, and the centre too.", "Densities of states are of both spins, and are converged to about 5%, except beside narrow peaks and in dips. Those at the Fermi level are averaged over about 0.1 eV, so beside a steep edge they take in its tail.", "The rest of the states lies in shells that aren't named, such as most elements' outer s, or in no orbital, as between the atoms. Most metals' empty p shells aren't projected on, so their neighbours' counts and shares take in part of that weight.", "These states are calculated without spin–orbit coupling, which would split Ta 5d."], "structure": {"cell": {"a": 5.469, "c": 5.67}, "sites": [["Zr", "2c", "1/3", "2/3", 0], ["Zr", "2e", 0, 0, 0.234], ["Ta", "3g", 0.5, 0, 0.5]], "relaxed_in": "r²SCAN", "starting_structure": "a calculated one from the Alexandria database"}, "values": {"filled_shells": {"Zr 4d": {"electrons_per_atom": 3.0, "centre_eV": -1.16, "lower_mark_eV": -3.0, "upper_mark_eV": -0.2}, "Ta 5d": {"electrons_per_atom": 4.1, "centre_eV": -1.44, "lower_mark_eV": -3.1, "upper_mark_eV": -0.3}}, "states_at_the_fermi_level_per_eV_per_atom": 1.29, "mean_states_per_eV_per_atom_in_ranges_from_the_fermi_level": {"−1.5 to 0 eV": 1.61, "−0.3 to 0 eV": 1.65, "0 to 0.3 eV": 1.1, "0 to 1.5 eV": 0.87}, "shares_at_the_fermi_level_percent": {"Zr 4d": 54, "Ta 5d": 31, "the rest": 15}, "states_at_the_fermi_level_per_eV_per_atom_of_its_element": {"Zr 4d": 1.22, "Ta 5d": 0.93}}, "ground_state": {"method": "r²SCAN", "program": "our DFT code", "energy_above_hull_meV_per_atom": 118, "magnetic_order": "none"}, "notes_on_the_results": {"notes": ["Within 1.5 eV of the Fermi level the density of states, per eV and atom and averaged over about 0.1 eV, is highest (2.50) at −0.55 eV. It stays above half of that from −1.03 to +0.08 eV. Within 1.5 eV of the Fermi level it is lowest (0.53) at the upper end of that range."]}, "run_times": {"this_property": ["Our DFT code, r²SCAN single point with density of states (7 atoms, 384 k-points, 2,352-point k-mesh for the density of states): 47 s on 4 vCPUs (Intel Xeon)."]}}